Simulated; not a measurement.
{"formula": "InS", "space_group": "R3m", "property": "point defect", "of": {"defect": "Br on S's site", "site": ["S", "3a", 0, 0, 0.2853]}, "method": {"name": "r²SCAN+rVV10 supercell at one k-point, searched from several starting structures in PBEsol, corrected for its size, and set against HSE06's band edges", "program": "VASP 6.6.1, with our DFT code for the band edges and the permittivity, and pydefect 0.10.1 for the correction"}, "notes": ["Charges from +1 to −1 were calculated, in a supercell of 48 atoms whose images lie 11.4 Å apart. There, at one mean-value k-point, away from Γ, VASP relaxed eleven defect structures with PBEsol, and then, with r²SCAN+rVV10, the best at each charge that the defect held. A relaxation stops, often at its first step in the second functional, once it is predicted to gain under 4 meV more in the first or 8 meV in the second, and that gain is counted. One that runs out of steps may have up to 50 meV left. The size correction (after Kumagai and Oba) uses a static permittivity of 6.7 to 9.8 by axis. Of two sites it is on the one that is lowest at a charge of +1, by 0.01 eV in PBEsol. Its other charges were started only there, and on another site its levels may differ.", "Only the nearest neighbours are listed, so longer bonds may be left out.", "The remaining notes are on the crystal's structure and ground state.", "The gap in r²SCAN+rVV10 is typically 20 to 30% too narrow, by our tests."], "values": {"host_band_gap_eV": 1.66, "stable_charges": [1, 0], "transition_levels": [{"charges": "+1/0", "above_valence_band_eV": 1.62, "below_conduction_band_eV": 0.03, "kind": "shallow donor"}], "formation_energy_with_fermi_level_at_valence_band_top_eV": {"+1": -0.28, "0": 1.34, "-1": 3.01}, "formation_energy_with_fermi_level_in_mid_gap_eV": 0.55, "growth_for_these_energies": {"favours_the_defect": "most", "chemical_potentials_from_elements_at_0_K_eV": {"Br": -1.31, "S": -1.21}, "in_equilibrium_with": ["solid InBr from the Materials Project"]}}, "structure": {"cell": {"a": 3.869, "c": 24.354}, "sites": [["In", "3a", 0, 0, 0], ["In", "3a", 0, 0, 0.1146], ["S", "3a", 0, 0, 0.2853], ["S", "3a", 0, 0, 0.4959]], "relaxed_in": "r²SCAN+rVV10", "starting_structure": "a calculated one from the Open Quantum Materials Database"}, "ground_state": {"method": "r²SCAN+rVV10", "program": "our DFT code", "energy_above_hull_meV_per_atom": 14, "magnetic_order": "none"}, "notes_on_the_results": {"notes": ["Aligned by the mean electrostatic potential, HSE06's valence-band top lies 0.27 eV below r²SCAN+rVV10's, and its conduction-band bottom 0.16 eV above r²SCAN+rVV10's, whose gap is 1.22 eV with the supercell's settings. Unless it is said below, a deep level stays put while those edges move, so its depth changes by that edge's shift.", "The level (+1/0) is shallow: no deeper state of its electron was found by a search that began in PBEsol, and a hydrogen-like model with a calculated band mass of 0.19 free-electron masses binds it by roughly 0.034 eV. No negative state was found to be stable in the gap (though −1 misses by only 0.01 eV).", "At a charge of +1, it has 3 In at 2.77 Å, where S had 3 In at 2.52 Å.", "At a charge of −1 it or the atoms near it can rearrange, but the best such structure that was found misses being stable by 0.01 eV where it comes nearest: it has 3 In at 2.62 to 3.09 Å, where S had 3 In at 2.52 Å, and lies 0.9 Å off the site.", "Br₂ is taken as no richer than at 1000 K and 1 bar, and all else is at 0 K. With the Fermi level less than 0.28 eV above the valence-band top its energy is below zero, so it would form until it had pushed the Fermi level back.", "The remaining notes are on the crystal's structure and ground state.", "The crystal lies 14 meV per atom above another structure of this formula, a measured one (COD 1540925) in space group Pnnm."], "on_the_method": {"known_error": "Twenty donors' levels were 0.15 eV from measured ones on average, but the seven deeper than 0.1 eV were 0.4 off and the worst 1.4; formation energies were 0.5 eV off for Schottky and Frenkel pairs, nearly all in halides, and a like calculation of neutral oxygen vacancies was 0.8 eV off."}}, "run_times": {"this_property": ["Our DFT code, r²SCAN single point, 2 runs (4 atoms): 6 s (100 k-points) and 9 s (432 k-points) on 4 vCPUs (AMD EPYC).", "Our DFT code, r²SCAN single point with band energies, 2 runs (4 atoms, 100 k-points): 6 s (bands at 3 k-points) and 9 s (bands at 82 k-points) on 4 vCPUs (AMD EPYC).", "Our DFT code, HSE06 single point with band energies (4 atoms, 196 k-points, bands at 1 k-point): 36 s on 16 vCPUs (AMD EPYC).", "Our DFT code, r²SCAN single point with band energies (4 atoms, 256 k-points, bands at 4 k-points): 6 s on 4 vCPUs (AMD EPYC).", "Our DFT code, r²SCAN DFPT Γ-point phonons, permittivity and Born charges with their ground state (4 atoms, 256 k-points, 1,372-point k-mesh for the density and further k-points of its own for the field's response): 35 s on 16 vCPUs (AMD EPYC).", "pydefect, finite-size charge corrections, 10 runs: 2 to 3 s each on 4 vCPUs (Intel Xeon), summing to 22 s.", "Its runs, timed or not, include those on the perfect crystal, and any on an element, but not those behind its hull of competing phases."]}}